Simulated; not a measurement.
{"formula": "EuRu2Si2", "space_group": "I4/mmm", "property": "phonon spectrum", "method": {"name": "harmonic phonons by finite displacements in r²SCAN", "program": "The DFT code for the forces and phonopy 4.13 for the interpolation, with our own scripts for the force constants and sums", "known_error": "In our tests on crystals that r²SCAN makes magnetic metals, the highest optical frequency at Γ, without any longitudinal shift, was typically 4% from the measured one and at worst 19% (12 crystals), but it gave a stable ferromagnet (hcp Co) a large imaginary mode in two programs."}, "notes": ["The force constants are from frozen waves at 10 distinct wavevectors, on a superlattice that is at least 11 Å across.", "The electrons are smeared by 0.15 eV, which weakens any anomaly that comes from the Fermi surface.", "The sums over the modes are given whether or not the crystal survives to each temperature, and leave out anharmonicity, thermal expansion, the electrons' part and the spins' part.", "The k-points can move a metal's low modes far: in our tests a denser mesh raised one by half in one metal, and made a large imaginary one real in another.", "An instability that the Fermi surface causes between the calculated wavevectors could be missed, as could a weak one to a uniform strain.", "The Debye temperature is that of a Debye spectrum with the same mean frequency, and can lie far from the usual one, which rests on the sound waves.", "The dispersion's lines are in the reciprocal axes of the conventional cell, and run from Γ up to the wave that doubles the primitive cell. A point with * is interpolated, which is least sure for the lowest branches, and can make a real mode imaginary.", "Wavevectors q are in the reciprocal axes of the conventional cell.", "The remaining notes are on the crystal's structure and ground state.", "r²SCAN puts Eu's filled 4f levels too high, which narrows the gap of a compound of divalent Eu or closes it, and its volume can be 5% too small. It also binds trivalent Eu too weakly, by about 0.6 eV for each Eu atom beyond its usual error, in our test against measurement.", "r²SCAN can choose the wrong magnetic order in a metal."], "values": {"has_imaginary_modes": false, "highest_frequency_cm-1": 405, "optical_frequencies_at_gamma_cm-1": [110, 110, 124, 186, 199, 199, 321, 344, 382, 382, 397, 397], "frequencies_at_zone_boundary_cm-1": {"q = (0, 0, 1)": [87, 87, 88, 88, 111, 116, 177, 193, 193, 327, 329, 387, 387, 397, 397], "q = (1/2, 0, 1/2)": [88, 89, 102, 106, 146, 150, 164, 211, 216, 321, 327, 373, 383, 388, 393], "q = (1/2, 1/2, 0)": [94, 96, 100, 135, 148, 163, 176, 192, 195, 322, 332, 361, 368, 393, 405]}, "dispersion_cm-1": {"(ζ, 0, 0)": {"ζ = 0": [0, 0, 0, 110, 110, 124, 186, 199, 199, 321, 344, 382, 382, 397, 397], "ζ = 1/4*": [59, 65, 90, 118, 120, 122, 185, 191, 215, 314, 339, 382, 382, 391, 394], "ζ = 1/2": [86, 89, 101, 125, 131, 152, 162, 211, 217, 321, 328, 374, 383, 389, 393], "ζ = 3/4*": [77, 89, 99, 116, 124, 138, 175, 183, 213, 320, 329, 379, 386, 395, 398], "ζ = 1": [87, 87, 88, 88, 111, 116, 177, 193, 193, 327, 329, 387, 387, 397, 397]}, "(ζ, ζ, 0)": {"ζ = 0": [0, 0, 0, 110, 110, 124, 186, 199, 199, 321, 344, 382, 382, 397, 397], "ζ = 1/8*": [42, 43, 75, 110, 118, 123, 183, 198, 206, 316, 341, 380, 385, 393, 395], "ζ = 1/4": [79, 79, 97, 115, 122, 153, 180, 192, 212, 312, 336, 373, 384, 389, 395], "ζ = 3/8*": [92, 96, 100, 130, 130, 173, 178, 185, 204, 318, 332, 365, 373, 392, 400], "ζ = 1/2": [94, 96, 100, 135, 148, 163, 176, 192, 195, 322, 332, 361, 368, 393, 405]}, "(0, 0, ζ)": {"ζ = 0": [0, 0, 0, 110, 110, 124, 186, 199, 199, 321, 344, 382, 382, 397, 397], "ζ = 1/4*": [25, 25, 35, 109, 109, 125, 185, 198, 198, 320, 343, 383, 383, 397, 397], "ζ = 1/2": [50, 50, 68, 106, 106, 126, 182, 196, 196, 320, 340, 385, 385, 397, 397], "ζ = 3/4*": [71, 71, 94, 99, 99, 123, 179, 194, 194, 322, 335, 387, 387, 397, 397], "ζ = 1": [87, 87, 88, 88, 111, 116, 177, 193, 193, 327, 329, 387, 387, 397, 397]}}, "density_of_states": {"bin_width_cm-1": 25, "percent_of_modes": [0, 1, 3, 16, 9, 8, 5, 12, 7, 0, 0, 0, 7, 7, 5, 20, 1]}, "mean_frequency_cm-1": 229, "mean_frequency_by_element_cm-1": {"Eu": 96, "Ru": 191, "Si": 333}, "debye_temperature_of_the_mean_frequency_K": 438, "widest_gap_cm-1": 89, "branch_groups": [{"branches": 9, "range_cm-1": [0, 223], "kinetic_energy_percent": {"Ru": 56, "Eu": 33, "Si": 11}}, {"branches": 2, "range_cm-1": [312, 344], "kinetic_energy_percent": {"Si": 77, "Ru": 23}}, {"branches": 4, "range_cm-1": [361, 405], "kinetic_energy_percent": {"Si": 88, "Ru": 12}}], "zero_point_energy_meV_per_atom": 42.5, "vibrational_free_energy_meV_per_atom": {"50 K": 42, "100 K": 39, "200 K": 25, "298 K": 0, "600 K": -115, "1000 K": -327}, "vibrational_entropy_J_per_K_mol_atoms": {"50 K": 2.4, "100 K": 8.4, "200 K": 19.6, "298 K": 27.9, "600 K": 44.3, "1000 K": 56.7}, "isochoric_heat_capacity_J_per_K_mol_atoms": {"50 K": 5.4, "100 K": 12.3, "200 K": 19.5, "298 K": 22.1, "600 K": 24.2, "1000 K": 24.7}, "isochoric_specific_heat_at_298_K_J_per_g_K": 0.27, "mean_on_site_force_constant_N_per_m": {"Eu": 86, "Ru": 257, "Si": 195}, "rms_displacement_along_one_axis_at_298_K_Å": {"Eu": 0.078, "Ru": 0.061, "Si": 0.07}, "rms_displacement_along_one_axis_at_0_K_Å": {"Eu": 0.035, "Ru": 0.032, "Si": 0.046}, "rms_displacement_by_axis_at_298_K_Å": {"Eu": {"c": 0.076, "perpendicular to c": 0.08}, "Ru": {"c": 0.07, "perpendicular to c": 0.056}, "Si": {"c": 0.08, "perpendicular to c": 0.065}}}, "structure": {"cell": {"a": 4.206, "c": 9.829}, "sites": [["Eu", "2a", 0, 0, 0], ["Ru", "4d", 0, 0.5, 0.25], ["Si", "4e", 0, 0, 0.3604]], "relaxed_in": "r²SCAN", "starting_structure": "a calculated one from the Materials Project"}, "ground_state": {"method": "r²SCAN", "program": "dft", "energy_above_hull_meV_per_atom": 0, "magnetic_order": "ferromagnetic"}, "notes_on_the_results": {"notes": ["The zone's boundary is listed only where a wave doubles the cell. The softest mode there has 100% of its kinetic energy on Eu, and moves the atoms mostly perpendicular to c. Eu moves furthest.", "The forces are those of its calculated ferromagnetic order at 0 K."]}, "run_times": {"this_property": ["r²SCAN single point (5 atoms, 1,152 k-points, spin-polarised): 33 s on 4 vCPUs (Intel Xeon).", "r²SCAN single point, 35 runs (spin-polarised): from 41 s (5 atoms, 1,152 k-points) to 6.9 min (20 atoms, 288 k-points) on 16 vCPUs, summing to 85 min.", "phonopy, phonon spectrum and thermal properties from given force constants (5 atoms): 2 s on 4 vCPUs (Intel Xeon).", "phonopy, phonon density of states from given force constants (5 atoms): 1 s on 4 vCPUs (Intel Xeon).", "phonopy, phonon dispersion from given force constants (5 atoms): 1 s on 4 vCPUs (Intel Xeon).", "Together these used 23 vCPU-hours."]}}